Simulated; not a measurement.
{"formula": "Ba3Sr4O7", "space_group": "Immm", "property": "point defect", "of": {"defect": "K on Ba's site", "site": ["Ba", "4i", 0, 0, 0.1451]}, "method": {"name": "DD-RSH-CAM supercell at one k-point, with the atoms held where r²SCAN left them after a search in PBEsol, and corrected for its size", "program": "VASP 6.6.1, with our DFT code for the band gap and the permittivities, and pydefect 0.10.1 for the correction", "known_error": "Four deep acceptors' levels were 0.4 to 1.2 eV deeper than measured."}, "notes": ["Charges from +1 to −1 were calculated, in a supercell of 84 atoms whose images lie 11.3 Å apart. There, at one mean-value k-point, away from Γ, VASP relaxed eleven defect structures with PBEsol, and then, with r²SCAN, the best at each charge that the defect held. A relaxation stops, often at its first step in the second functional, once it is predicted to gain under 4 meV more in the first or 8 meV in the second, and that gain is counted. One that runs out of steps may have up to 50 meV left. The size correction (after Kumagai and Oba) uses a static permittivity of 28 to 43 by axis. Of two sites it is on the one that is lowest at a charge of −1, by 0.07 eV in PBEsol. Its other charges were started only there, and on another site its levels may differ.", "This K has no valence electron left to give once the defect's charge is −1, so at +1 the further holes are on the host's atoms. Only the nearest neighbours are listed, so longer bonds may be left out.", "The remaining notes are on the crystal's structure and ground state.", "The gap in r²SCAN is typically 20 to 30% too narrow, by our tests."], "caution": "Some of these results are doubtful; see the notes after them.", "values": {"host_band_gap_eV": 5.32, "stable_charges": [1, 0, -1], "further_charges_may_be_stable": true, "transition_levels": [{"charges": "+1/0", "above_valence_band_eV": 1.12, "below_conduction_band_eV": 4.19}, {"charges": "0/-1", "above_valence_band_eV": 1.44, "below_conduction_band_eV": 3.87}]}, "structure": {"cell": {"a": 3.763, "b": 5.336, "c": 26.466}, "sites": [["Ba", "2a", 0, 0, 0], ["Ba", "4i", 0, 0, 0.1451], ["Sr", "4i", 0, 0, 0.2852], ["Sr", "4i", 0, 0, 0.4282], ["O", "2d", 0.5, 0, 0.5], ["O", "4j", 0.5, 0, 0.0735], ["O", "4j", 0.5, 0, 0.2221], ["O", "4j", 0.5, 0, 0.3597]], "relaxed_in": "r²SCAN", "starting_structure": "a calculated one from the Materials Project"}, "ground_state": {"method": "r²SCAN", "program": "our DFT code", "energy_above_hull_meV_per_atom": 36, "magnetic_order": "none"}, "notes_on_the_results": {"notes": ["VASP then ran DD-RSH-CAM on three of the defect's structures and on the perfect cell, with the atoms held. Those are the states that were stable in r²SCAN or might become so, and the hybrid hasn't tested any other charge. The valence-band top is the perfect cell's highest level, moved by r²SCAN's step from its k-point to the true top, and the gap of 5.3 eV is DD-RSH-CAM's by our DFT code. DD-RSH-CAM's share of exact exchange falls from 100% at short range to 27% at long range, which is the inverse of the crystal's electronic permittivity, and is half way between at 0.4 Å.", "As the Fermi level rises through the gap, the defect's charge goes from +1 to 0, then −1. (+1/0) lies 1.12 eV above the valence-band top and 4.19 eV below the conduction-band bottom. (0/−1) lies 1.44 eV above the valence-band top and 3.87 eV below the conduction-band bottom.", "Counting from the valence-band top, the study from r²SCAN's energies, in HSE06's gap of 3.9 eV, has (0/−1) at 0.57 eV. That puts (0/−1) 3.29 eV below HSE06's conduction-band bottom. That study's energy at a charge of 0 isn't plain r²SCAN's, whose self-interaction tends to spread a carrier. The trapped hole's energy is taken from its orbital, as calculated in the same structure without that carrier.", "At a charge of −1, it has 6 O at 2.72 to 2.84 Å, where Ba had 6 O at 2.67 to 2.77 Å. At a charge of 0, with one unpaired electron and 81% of the atoms' spin on one O, it has 6 O at 2.72 to 2.84 Å, where Ba had 6 O at 2.67 to 2.77 Å. At a charge of +1, it has 5 O at 2.44 to 2.97 Å, where Ba had 6 O at 2.67 to 2.77 Å (of which 1 O is now 2.99 Å away), and lies 0.4 Å off the site, and one O atom has moved 2.1 Å off its site, and two O have formed a bond of 1.51 Å.", "At a charge of +1, DD-RSH-CAM leaves a force of 1.2 eV/Å, net of any in the perfect cell, on an atom, so that state might gain up to some tenths of an eV by relaxing. With self-interaction taken out, the study in r²SCAN traps a hole 0.57 eV from the valence-band top, at a charge of 0. Methods can differ by half an eV or more on such a carrier, even on one structure.", "No starting structure put a second hole into the first one's distortion, so a state with two may lie lower than any here, which would deepen its level or add one.", "In the study in r²SCAN, the last hole at a charge of +1 is bound hardly more deeply, if at all, than one that traps itself in the perfect crystal, which gains 0.36 eV with its self-interaction avoided. So it may belong or pass to the host, and that charge may not be stable. In our tests on nine oxides of Zn, Cd or main-group metals, DD-RSH-CAM's gap was always wider than the measured one, by 0.7 eV on average. So this gap may be too wide, and levels may lie nearer one edge or both than is given."]}, "run_times": {"this_property": ["Our DFT code, r²SCAN DFPT permittivity and Born charges with their ground state (14 atoms, 49 k-points, further k-points of its own for the field's response): 28 s on 4 vCPUs (AMD EPYC 9R45).", "Our DFT code, RPA@r²SCAN dielectric matrix at one q-point with its ground state (14 atoms, 9 k-points, 1,109 empty bands, 150 eV screening cutoff): 22 s on 16 vCPUs (AMD EPYC).", "Our DFT code, DD-RSH-CAM single point (14 atoms, 49 k-points): 76 s on 16 vCPUs (AMD EPYC).", "Our DFT code, DD-RSH-CAM's screened stand-in single point with band energies (14 atoms, 49 k-points, bands at 3 k-points): 3.2 min on 16 vCPUs (Intel Xeon).", "Our DFT code, r²SCAN single point (14 atoms, 48 k-points): 7 s on 4 vCPUs (Intel Xeon 6975P-C).", "Our DFT code, HSE06 single point with band energies (14 atoms, 49 k-points, bands at 3 k-points): 86 s on 16 vCPUs (AMD EPYC).", "Our DFT code, r²SCAN single point with band energies (14 atoms, 120 k-points, bands at 4 k-points): 12 s on 4 vCPUs (Intel Xeon 6975P-C).", "Our DFT code, r²SCAN DFPT Γ-point phonons, permittivity and Born charges with their ground state (14 atoms, 49 k-points, further k-points of its own for the field's response): 91 s on 4 vCPUs (Intel Xeon 6975P-C).", "pydefect, finite-size charge corrections, 19 runs: 2 to 7 s each on 4 vCPUs, summing to 62 s.", "Its runs, timed or not, include those on the perfect crystal, and the semilocal search for the defect's structures."]}}